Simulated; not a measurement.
{"material": "AuGa₂ on 3C-SiC(001)", "family": "contacts to silicon carbide", "design": {"semiconductor": "3C-SiC", "face": "(001)", "contact": "AuGa2"}, "name": "AuGa₂ on 3C-SiC(001)", "semiconductor": "3C-SiC", "semiconductor_face": "(001)", "contact": "AuGa2", "contact_structure": "fluorite type", "contact_space_group": "Fm-3m", "spin": "none, so any magnetic order is left out", "terminating_element": null, "segregated_element": null, "method": "Periodic cells of alternating semiconductor and contact, each with two interfaces and its own orientation of the contact, which takes the strain. The learned potential PET-MAD chose each cell's endings and arrangement. Our DFT code then relaxed all but the semiconductor's middle in r²SCAN (PAW, 480 eV). A barrier joins r²SCAN's Fermi level to the bulk's HSE06 band edges through the electrostatic potential in that middle, with spin–orbit coupling in the valence edge. It and the interface energy are means of the cell's two interfaces. The interface energy is against the bulk semiconductor and the strained contact, whose strain energy is the learned potential's, at the chemical potentials given, which are in the middle of any range that is left free, and against the pure element for any added atoms. That with no reservoir has each cell at the potentials that favour it least, of those that the two crystals allow. A relaxation has settled once its forces are under 0.12 eV/Å and the next step promises under 0.03 eV, or once they are under 0.35 eV/Å and two steps have gained under 0.03 eV.", "check_against_measurements": {"summary": "This method failed its comparison with measurements on such contacts. Against 8 published barriers of cleanly laid or reacted contacts on bare 6H-SiC, it was 0.39 eV off (root mean square), and 0.18 eV too high on average. Seven more, on oxygen-covered 3C-SiC, were 0.71 eV too low. Over all 15, the difference between two contacts was 0.51 eV off, which is worse than the 0.41 eV of predicting none, and had the right sign in only 12 of 23 pairs that differ by 0.2 eV or more. Most compounds, and interface energies, are unchecked. The calculated gaps are 0.11 to 0.14 eV under the measured ones in Hara's thesis (Kyoto University). So these values are this method's, and aren't known to be a real contact's.", "properties": {}}, "notes": ["with one cell, the barrier is that of the arrangement found, and another search could give a different one", "every interface is clean and at 0 K; the search lets the outer 3 to 4 Å of each crystal mix, which for a reactive metal can take up most or all of the contact, as that may be only 11 Å thick", "the search is short and can miss the lowest arrangement, and the barriers have no image lowering or band bending", "the k-mesh is shifted to leave out the zone's centre, so states at a band's very edge aren't sampled; a negative barrier means that the Fermi level lies in the band, and its size is rough", "VASP supplied the band edges' small steps from the k-mesh to the true extrema, and the spin–orbit shift"], "electron_barrier_eV": 0.56, "hole_barrier_eV": 1.67, "hse06_band_gap_eV": 2.22, "interface_energy_J_per_m2": 1.43, "interface_energy_with_no_reservoir_J_per_m2": 2.01, "values_are": "means over the cells", "cells_without_a_result": 0, "barrier_standard_error_eV": 0.27, "barrier_standard_error_is": "from the 0.27 eV by which such a contact's cells usually scatter", "chemical_potentials_against_the_elements_eV": {"Si": -0.36, "C": -0.36, "Au": -0.34, "Ga": -0.17}, "cells": [{"contact_face": "(100)", "contact_strains_percent": [0.9, 0.9], "area_angstrom2": 37.9, "formula": "C36Au12Ga16Si40", "electron_barrier_eV": 0.56, "hole_barrier_eV": 1.67, "interface_energy_J_per_m2": 1.43, "k_mesh": [4, 4, 1], "largest_force_eV_per_angstrom": 0.036, "relaxation_settled": true, "thickest_mixed_layer_angstrom": 0.0, "contact_atoms": 28, "contact_atoms_over_3.6_angstrom_from_the_semiconductors": 14, "structure_from_the_learned_potential": {"lattice_angstrom": [[6.157, 0.0, 0.0], [0.0, 6.157, 0.0], [-0.007, 3.064, 35.352]], "species": ["Au", "Au", "Ga", "Ga", "Ga", "Ga", "Au", "Au", "Au", "Si", "Si", "Si", "Si", "C", "C", "C", "C", "Si", "Si", "Si", "Si", "C", "C", "C", "C", "Si", "Si", "Si", "Si", "C", "C", "C", "C", "Si", "Si", "Si", "Si", "C", "C", "C", "C", "Si", "Si", "Si", "Si", "C", "C", "C", "C", "Si", "Si", "Si", "Si", "C", "C", "C", "C", "Si", "Si", "Si", "Si", "C", "C", "C", "C", "Si", "Si", "Si", "Si", "C", "C", "C", "C", "Si", "Si", "Si", "Si", "C", "C", "C", "C", "Si", "Si", "Si", "Si", "Au", "Au", "Au", "Ga", "Ga", "Ga", "Ga", "Au", "Au", "Ga", "Ga", "Ga", "Ga", "Au", "Au", "Ga", "Ga", "Ga", "Ga"], "cartesian_positions_angstrom": [[3.078, 1.546, -15.43], [0.0, 4.627, -15.114], [4.538, 2.952, -13.729], [1.627, 2.954, -13.726], [1.625, 0.133, -13.727], [4.534, 0.136, -13.727], [3.082, 4.622, -12.29], [0.001, 1.545, -12.143], [6.156, 4.623, -12.103], [1.799, 1.544, -10.396], [4.356, 1.544, -10.398], [1.627, 4.623, -10.305], [4.53, 4.623, -10.304], [1.557, 3.074, -9.262], [1.557, 0.014, -9.262], [4.598, 3.074, -9.263], [4.599, 0.014, -9.263], [-0.001, 3.071, -8.199], [-0.001, 0.016, -8.198], [3.078, 3.084, -8.147], [3.079, 0.004, -8.146], [0.001, 4.621, -7.109], [0.0, 1.543, -7.094], [3.078, 4.622, -7.067], [3.078, 1.544, -7.068], [1.532, 4.62, -5.991], [4.625, 4.62, -5.992], [1.535, 1.541, -5.988], [4.623, 1.541, -5.988], [1.536, 0.002, -4.901], [1.536, 3.081, -4.902], [4.621, 0.001, -4.902], [4.621, 3.081, -4.902], [3.079, 3.079, -3.81], [3.079, 0.0, -3.81], [6.157, 3.079, -3.81], [6.157, 0.0, -3.81], [3.079, 4.618, -2.721], [3.079, 1.539, -2.721], [6.157, 4.618, -2.721], [6.157, 1.539, -2.721], [4.618, 1.539, -1.633], [4.618, 4.618, -1.633], [1.539, 1.539, -1.633], [1.539, 4.618, -1.633], [4.618, 3.079, -0.544], [4.618, 0.0, -0.544], [1.539, 3.079, -0.544], [1.539, 0.0, -0.544], [0.0, 0.0, 0.544], [0.0, 3.079, 0.544], [3.079, 0.0, 0.544], [3.079, 3.079, 0.544], [0.0, 1.539, 1.633], [0.0, 4.618, 1.633], [3.079, 1.539, 1.633], [3.079, 4.618, 1.633], [1.539, 4.618, 2.721], [1.539, 1.539, 2.721], [4.618, 4.618, 2.721], [4.618, 1.539, 2.721], [1.539, 0.0, 3.81], [1.539, 3.079, 3.81], [4.618, 0.0, 3.81], [4.618, 3.079, 3.81], [3.079, 3.073, 4.897], [3.079, 0.002, 4.897], [6.157, 3.071, 4.9], [6.157, 0.005, 4.901], [6.158, 4.616, 5.976], [3.079, 4.616, 5.977], [3.08, 1.538, 6.001], [0.001, 1.538, 6.016], [4.619, 4.614, 7.056], [1.54, 4.614, 7.056], [4.607, 1.536, 7.106], [1.553, 1.535, 7.106], [1.55, 3.092, 8.17], [4.607, 3.093, 8.171], [4.608, 6.136, 8.17], [1.551, 6.135, 8.171], [0.002, 6.064, 9.211], [0.001, 3.162, 9.211], [3.081, 5.889, 9.304], [3.078, 3.335, 9.306], [6.154, 1.533, 11.01], [3.08, 1.533, 11.052], [0.003, 4.612, 11.2], [4.491, 3.156, 12.631], [1.672, 3.152, 12.634], [1.672, 6.065, 12.634], [4.489, 6.067, 12.634], [6.158, 1.53, 14.023], [3.081, 4.608, 14.34], [4.672, 3.02, 15.635], [4.668, 6.198, 15.635], [1.49, 6.198, 15.634], [1.487, 3.021, 15.635], [6.158, 4.611, 17.133], [3.079, 1.532, 17.128], [1.486, 3.017, 18.624], [1.486, 6.205, 18.626], [4.664, 6.199, 18.625], [4.664, 3.023, 18.625]]}, "structure_relaxed_in_r2scan": {"lattice_angstrom": [[6.157, 0.0, 0.0], [0.0, 6.157, 0.0], [-0.001, 3.072, 35.298]], "species": ["Au", "Au", "Ga", "Ga", "Ga", "Ga", "Au", "Au", "Au", "Si", "Si", "Si", "Si", "C", "C", "C", "C", "Si", "Si", "Si", "Si", "C", "C", "C", "C", "Si", "Si", "Si", "Si", "C", "C", "C", "C", "Si", "Si", "Si", "Si", "C", "C", "C", "C", "Si", "Si", "Si", "Si", "C", "C", "C", "C", "Si", "Si", "Si", "Si", "C", "C", "C", "C", "Si", "Si", "Si", "Si", "C", "C", "C", "C", "Si", "Si", "Si", "Si", "C", "C", "C", "C", "Si", "Si", "Si", "Si", "C", "C", "C", "C", "Si", "Si", "Si", "Si", "Au", "Au", "Au", "Ga", "Ga", "Ga", "Ga", "Au", "Au", "Ga", "Ga", "Ga", "Ga", "Au", "Au", "Ga", "Ga", "Ga", "Ga"], "cartesian_positions_angstrom": [[3.079, 1.541, -15.495], [0.0, 4.62, -14.998], [4.484, 2.926, -13.695], [1.674, 2.926, -13.694], [1.674, 0.156, -13.694], [4.484, 0.156, -13.694], [3.079, 4.619, -12.275], [0.0, 1.541, -12.142], [6.157, 4.619, -12.115], [1.793, 1.54, -10.4], [4.364, 1.54, -10.399], [1.609, 4.619, -10.323], [4.549, 4.618, -10.323], [1.559, 3.071, -9.271], [1.559, 0.009, -9.271], [4.599, 3.071, -9.271], [4.599, 0.009, -9.271], [0.0, 3.067, -8.205], [0.0, 0.013, -8.205], [3.079, 3.084, -8.153], [3.079, -0.005, -8.154], [-0.0, 4.618, -7.109], [-0.0, 1.54, -7.097], [3.078, 4.618, -7.067], [3.078, 1.54, -7.075], [1.531, 4.618, -5.995], [4.626, 4.618, -5.995], [1.535, 1.54, -5.993], [4.622, 1.54, -5.993], [1.536, -0.0, -4.902], [1.536, 3.079, -4.902], [4.621, -0.0, -4.902], [4.621, 3.079, -4.902], [3.079, 3.079, -3.81], [3.079, 0.0, -3.81], [6.157, 3.079, -3.81], [6.157, 0.0, -3.81], [3.079, 4.618, -2.721], [3.079, 1.539, -2.721], [6.157, 4.618, -2.721], [6.157, 1.539, -2.721], [4.618, 1.539, -1.633], [4.618, 4.618, -1.633], [1.539, 1.539, -1.633], [1.539, 4.618, -1.633], [4.618, 3.079, -0.544], [4.618, 0.0, -0.544], [1.539, 3.079, -0.544], [1.539, 0.0, -0.544], [0.0, 0.0, 0.544], [0.0, 3.079, 0.544], [3.079, 0.0, 0.544], [3.079, 3.079, 0.544], [0.0, 1.539, 1.633], [0.0, 4.618, 1.633], [3.079, 1.539, 1.633], [3.079, 4.618, 1.633], [1.539, 4.618, 2.721], [1.539, 1.539, 2.721], [4.618, 4.618, 2.721], [4.618, 1.539, 2.721], [1.539, 0.0, 3.81], [1.539, 3.079, 3.81], [4.618, 0.0, 3.81], [4.618, 3.079, 3.81], [3.079, 3.075, 4.901], [3.079, 0.003, 4.901], [6.157, 3.071, 4.903], [6.157, 0.007, 4.903], [6.157, 4.617, 5.977], [3.079, 4.617, 5.984], [3.078, 1.539, 6.004], [0.0, 1.539, 6.016], [4.623, 4.617, 7.063], [1.534, 4.617, 7.063], [4.606, 1.538, 7.112], [1.551, 1.539, 7.112], [1.547, 3.096, 8.18], [4.61, 3.096, 8.179], [4.61, 6.138, 8.18], [1.547, 6.138, 8.18], [-0.0, 6.087, 9.232], [-0.0, 3.147, 9.232], [3.078, 5.902, 9.308], [3.079, 3.331, 9.308], [6.156, 1.538, 11.024], [3.078, 1.538, 11.052], [0.001, 4.616, 11.185], [4.464, 3.211, 12.604], [1.693, 3.21, 12.605], [1.693, 6.021, 12.605], [4.463, 6.02, 12.604], [6.156, 1.536, 13.909], [3.079, 4.614, 14.407], [4.687, 2.991, 15.579], [4.687, 6.236, 15.579], [1.468, 6.236, 15.579], [1.469, 2.992, 15.579], [6.157, 4.613, 17.093], [3.078, 1.535, 17.117], [1.456, 3.004, 18.63], [1.456, 6.222, 18.631], [4.699, 6.222, 18.631], [4.7, 3.004, 18.63]]}}], "notes_on_the_results": {"notes": ["the search could add or remove atoms at the chemical potentials given, as if from a reservoir, and the interface energy includes what that gained; had the two crystals been their only source, with pure elements left over, the same cells would give 2.01 J/m², or less if those elements reacted in turn"]}, "run_times": ["structure search with the learned potential PET-MAD (104 atoms): 536 s on 16 vCPUs (AMD EPYC).", "r²SCAN relaxation in our DFT code (104 atoms): 68 s on 16 vCPUs (AMD EPYC).", "r²SCAN single point in our DFT code (104 atoms): 137 s on 16 vCPUs (AMD EPYC)."]}